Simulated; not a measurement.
{"property": "XPS core-level shifts at a defect", "host": "zinc-blende GaAs", "formula": "GaAs", "space_group": "F-43m", "defect": "Si on a site of As next to a vacancy of As", "symbol": "Si_As–v_As(0)", "charge": 0, "series": ["Core-level shifts of Si in zinc-blende GaAs", "Core-level shifts of the host's atoms around a guest on a site of As next to a vacancy of As in zinc-blende GaAs"], "method": "Every value is calculated by DFT, and not measured, in the plane-wave PAW program VASP 6.6.1. The cell has 216 sites, on a lattice from r²SCAN in our DFT code, with one mean-value k-point, a cutoff of 410 eV, a finer grid for the density than usual and the PAW files As_GW, Ga_GW and Si_GW. The Ga that gets a hole has Ga_d_GW instead, whose d shell is in the valence, both with the hole and without, but not in the relaxation or the table of atoms. The start is the lowest state of this charge in an earlier search of many sites, shapes and spins, in r²SCAN and HSE06. Its relaxation is in the meta-GGA r²SCAN, as a closed shell. That state's bonds, charges and core levels are used to choose at most three atoms, within 5.5 Å of the defect. On that structure, r²SCAN, the screened hybrid HSE06 and the GGA PBEsol give each one's binding energy as the difference of two total energies (ΔSCF), without and with a whole core hole. Its electron leaves the cell, the valence electrons relax, and the atoms and the other core electrons are held. The hole has no spin, and there is no spin–orbit coupling. Such an energy holds a constant of the PAW file, so only its shift is given, from a reference in the same supercell. Our own code aligns each cell with the perfect one by its far atoms' core levels, and takes out the potential of a charged defect's images, as Kumagai and Oba's point charges (Phys. Rev. B 89, 195205) in the crystal's calculated static permittivity. Bader charges are from critic2, with the smooth valence density summed in the whole density's basins, so they can differ from all-electron ones. The warm-ups start from neutral atoms' density, which in a charged cell draws a harmless warning from VASP's mixer (BRMIX).", "definitions": "A positive shift is to a higher binding energy. It's that between two peaks of one sample, with one Fermi level, in the limit of few defects. A defect that moves the Fermi level also moves all the peaks together, which isn't counted. A charged defect's own potential is counted, with no screening by free carriers or by a nearby defect of the other sign. The initial-state part is from the Kohn–Sham core level in the ground state, and the screening part is the rest, which is negative where the electrons screen the hole better than at the reference. The final state is the one that an SCF with a closed shell reached, and there are no satellites, widths or intensities. Few atoms lie beside a dilute defect, so a shift doesn't show that its peak could be seen. A small v is a vacancy.", "lab_check": "This method missed its lab check, whose mark was a mean miss of 25%. On 36 shifts of a host's atom with one or two known bonds changed, r²SCAN's mean miss was 0.63 eV, or 56% of the measured shifts' mean size (59% in HSE06 and 52% in PBEsol). Of the 34 that were measured at 0.3 eV or more, it gave 33 the right sign and 1 almost no shift, but it gave the smaller shift of Si–H in silicon the wrong sign. All are lines of O, C, Si, Ge or As, so no metal's line was checked, and none was measured at a lone defect in a bulk crystal. They are of the same bond at a surface, at an interface or in a film, where its strain, screening and charge differ. Our shift was too large in 13 of the 14 where our defect was charged (mostly O–H), and too small in 15 of the 22 where it was neutral. On 6 shifts between two forms of a guest, mostly in heavily doped or implanted samples, r²SCAN's mean miss was 2.55 eV (89%), with every sign right. Most of that miss is from two shifts in SiO₂ between forms of opposite charge, which it made about 2.5 times too large.", "known_error": "In our tests in r²SCAN, a cell about twice as large moved 35 shifts at 16 charged defects by a mean 0.02 eV (1.5% of their mean size) and at most 0.08, and 12 shifts at 6 neutral ones by a mean 0.04 eV (6%) and at most 0.15, at a deep defect in silicon. A cutoff of 600 eV with harder PAW files for the light elements moved 20 shifts by a mean 0.01 eV (0.7%). Like atoms' core levels in the perfect cells differ by up to 0.04 eV, and mostly by under 0.01, so a shift of under 0.1 eV means little. Searching 61 defects again, with three times the random moves, found a lower state at 7 of their 183 stable charges (4%).", "notes": ["With one k-point, atoms that should be alike beside a deep defect in silicon can differ in their places and shifts, and the most shifted of them is the one given. This host's narrow gap probably gives it the same error.", "In our tests on a few gas molecules, the frozen core of this PAW file for Si made Si 2p shifts about 10% larger than all-electron ΔSCF's in PySCF with bonds to F or Cl, and about 20% with bonds to O.", "This PAW file for As freezes the shallow 3d shell that holds the hole, which can put its shifts off, above all beside O or F. "], "lines": [{"line": "Si 2p", "atom": "Si1", "which": "the defect's own Si", "neighbours_in_r²SCAN": "4 Ga at 2.34 to 2.41 Å", "Bader_charge_in_r²SCAN_e": -0.08, "against": "the line of Si_Ga(+1) in the same crystal", "note": "With the hole in the reference the far atoms feel only part of the charge that they do of a hole in the perfect crystal (73% in PBEsol). So some charge may have fallen towards that hole, or another final state may lie close by, and this shift is less sure.", "shift_eV": {"r²SCAN": -2.58, "HSE06": -2.61, "PBEsol": -2.3}, "agreement_between_methods": "The three methods agree on the sign. They span 0.31 eV, or 12% of their mean size.", "parts_in_r²SCAN_eV": {"initial_state": -2.5, "screening": -0.08}, "alignment_and_images_included_in_r²SCAN_eV": -0.22, "reference_sites_in_r²SCAN": [{"neighbours": "4 As at 2.39 Å"}]}, {"line": "Ga 2p", "atom": "Ga4", "which": "the Ga whose bonds the defect changes most, or one of several such, which is on or near a site of its own, 2.3 Å from the nearest part of the defect", "neighbours_in_r²SCAN": "1 Si at 2.34 Å and 2 As at 2.42 Å", "Bader_charge_in_r²SCAN_e": 0.37, "against": "the line of Ga in the perfect crystal", "shift_eV": {"r²SCAN": -0.03, "HSE06": 0.06, "PBEsol": -0.06}, "agreement_between_methods": "The three methods agree that it's within 0.1 eV of zero. They span 0.12 eV.", "parts_in_r²SCAN_eV": {"initial_state": 0.14, "screening": -0.17}, "alignment_and_images_included_in_r²SCAN_eV": -0.05, "reference_sites_in_r²SCAN": [{"neighbours": "4 As at 2.45 Å", "Bader_charge_e": 0.67}]}, {"line": "As 3d", "atom": "As18", "which": "of the As at and around the defect, the one with the largest initial-state shift, which is on or near a site of its own, 4.1 Å from the nearest part of the defect", "neighbours_in_r²SCAN": "4 Ga at 2.40 to 2.48 Å", "Bader_charge_in_r²SCAN_e": -0.66, "against": "the line of As in the perfect crystal", "shift_eV": {"r²SCAN": 0.19, "HSE06": 0.2, "PBEsol": 0.16}, "agreement_between_methods": "The three methods agree on the sign. They span 0.04 eV, or 22% of their mean size.", "parts_in_r²SCAN_eV": {"initial_state": 0.21, "screening": -0.02}, "alignment_and_images_included_in_r²SCAN_eV": -0.05, "reference_sites_in_r²SCAN": [{"neighbours": "4 Ga at 2.45 Å", "Bader_charge_e": -0.67}]}], "structure_in_r²SCAN": {"shape": "One Si lies on a 4-fold site of As, with 4 Ga at 2.34 to 2.41 Å. A 4-fold site of As is empty, 4.02 Å from the Si.", "largest_force_eV_per_Å": 0.03, "triplet_above_the_closed_shell_at_this_structure_and_k_point_eV": 1.35, "nearest_and_most_shifted_atoms": {"columns": "atom, x, y and z (Å from the defect's middle), Bader charge (e), and initial-state shift (eV; As 3d, Ga 2p and Si 2p) from its own site in the perfect crystal, or for one of the defect's own atoms from its reference. The initial-state shifts of Ga are rough here, with the d shell frozen, which has moved them by up to 0.6 eV, or more than their size", "rows": ["Si1 1.420 -0.029 -1.421 -0.08 -2.50", "Ga2 -2.757 1.075 2.456 +0.42 +0.45", "Ga3 -2.769 -1.054 0.330 +0.44 +0.45", "Ga4 0.228 1.612 -0.248 +0.37 +0.12", "Ga5 -0.006 -1.360 -2.771 +0.51 -0.49", "Ga6 2.835 -1.329 -0.025 +0.51 -0.39", "Ga7 2.784 1.425 -2.780 +0.51 -0.34", "Ga8 0.254 -1.657 3.086 +0.61 +0.70", "As9 -1.478 2.688 4.074 -0.64 +0.08", "As10 -1.475 -2.641 -1.260 -0.64 +0.00", "As11 -4.229 0.018 4.190 -0.66 -0.03", "As12 1.378 -2.800 -4.228 -0.66 -0.09", "As13 -4.228 2.808 1.406 -0.67 -0.06", "As14 -4.236 -2.747 1.436 -0.66 -0.02", "As15 -4.229 0.051 -1.363 -0.66 -0.06", "As16 4.248 -2.808 -1.401 -0.67 -0.08", "As17 1.444 0.060 4.269 -0.66 +0.21", "As18 -1.459 -2.836 4.285 -0.66 +0.21"]}, "references": {"Si_Ga(+1)": "One Si lies on a 4-fold site of Ga, with 4 As at 2.39 Å."}, "primitive_cell_Å": ["2.8340 -2.8341 0.0000", "-2.8340 0.0000 -2.8340", "2.8340 2.8341 0.0000"], "supercell_matrix": [[3, 6, 3], [3, 0, 3], [3, 0, -3]], "nearest_image_Å": 17}, "run_times": ["r²SCAN relaxation in VASP, with core levels and a triplet's single point, 2 runs (215 to 216 atoms): 1,169 to 1,580 s each on 16 vCPUs (AMD EPYC).", "r²SCAN relaxation of the perfect cell in VASP, with core levels (216 atoms): 655 s on 16 vCPUs (AMD EPYC).", "r²SCAN single point in VASP, and its Bader charges in critic2, 3 runs (215 to 216 atoms): 832 to 1,143 s each on 16 vCPUs (AMD EPYC).", "r²SCAN single points without a core hole and with each, in VASP, from a semilocal warm-up, 5 runs (215 to 216 atoms): 717 to 1,392 s each on 16 vCPUs (AMD EPYC, Intel Xeon).", "HSE06 single point without a core hole, in VASP, from a semilocal warm-up, 5 runs (215 to 216 atoms): 1,531 to 2,647 s each on 16 vCPUs (AMD EPYC).", "HSE06 single point with a core hole, in VASP, from a semilocal warm-up, 6 runs (215 to 216 atoms): 1,613 to 2,725 s each on 16 vCPUs (AMD EPYC, Intel Xeon).", "PBEsol single points without a core hole and with each, in VASP, from a semilocal warm-up, 5 runs (215 to 216 atoms): 416 to 630 s each on 16 vCPUs (AMD EPYC, Intel Xeon).", "PBEsol single point without a core hole, in VASP, from a semilocal warm-up (216 atoms): 140 s on 16 vCPUs (Intel Xeon)."]}